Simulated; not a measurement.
{"formula": "Sr2Pt3Sn", "space_group": "R-3m", "property": "plasma frequency and Fermi velocity", "method": {"name": "r²SCAN", "program": "The DFT code and BoltzTraP2 26.3.1", "known_error": "In our tests on 28 metals, its plasma frequencies missed the measured ones by 13% in the median and were mostly too high, most of all in the magnets Fe and FeSn, at 1.7 and 2.6 times the measured."}, "notes": ["BoltzTraP2 interpolated the bands from 189 irreducible k-points. The sums over the Fermi surface are at 300 K, without spin–orbit coupling. The plasma frequency is Drude's, unscreened. All electrons are taken to have one mean free path λ, which isn't calculated. Correlations that make electrons heavier are left out."], "structure": {"cell": {"a": 5.804, "c": 13.217}, "sites": [["Sr", "6c", 0, 0, 0.3769], ["Pt", "9d", 0.5, 0, 0.5], ["Sn", "3a", 0, 0, 0]], "relaxed_in": "r²SCAN", "starting_structure": "a calculated one from the Alexandria database"}, "values": {"plasma_frequency_eV": 5.07, "rms_fermi_velocity_1e5_m_per_s": 6.44, "resistivity_times_mean_free_path_1e-16_ohm_m2": 13.3, "lowest_plasma_frequency_eV": 4.1, "highest_plasma_frequency_eV": 6.59, "resistivity_times_mean_free_path_along_best_axis_1e-16_ohm_m2": 8.55, "resistivity_times_mean_free_path_along_worst_axis_1e-16_ohm_m2": 18.4}, "ground_state": {"method": "r²SCAN", "program": "dft", "energy_above_hull_meV_per_atom": 55, "magnetic_order": "none"}, "notes_on_the_results": {"notes": ["The plasma frequency is 4.10 eV in the ab plane and 6.59 along c, with a root mean square of 5.07. On their own k-mesh, these sums have 0.51 states per eV and atom at the Fermi level.", "The resistivity times λ is 18.4 × 10⁻¹⁶ Ω m² in the ab plane and 8.55 along c, with a harmonic mean of 13.3."]}, "run_times": {"this_property": ["r²SCAN single point with band energies, 2 runs (6 atoms, 7×7×7 k-mesh): 12 s (bands at 77 k-points) and 23 s (bands at 189 k-points) on 4 vCPUs (AMD EPYC).", "r²SCAN single point with band energies (6 atoms, 7×7×7 k-mesh, bands at 320 k-points): 13 s on 16 vCPUs (AMD EPYC).", "BoltzTraP2, band interpolation and Boltzmann transport, 2 runs (6 atoms): 7 s (5 bands, 77 irreducible k-points) and 7 s (6 bands, 189 irreducible k-points) on 4 vCPUs (Intel Xeon).", "Together these used 6.7 vCPU-minutes."]}}